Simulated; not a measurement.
{"formula": "InNb2O6", "space_group": "C2/m", "property": "surface energy and work function", "of": {"face": "(1 0 -1)", "termination": "O, with O at 0.30 Å and NbO at 0.87 Å beneath it as cut"}, "method": {"name": "r²SCAN on a slab", "program": "dft", "known_error": "In our r²SCAN tests, work functions were 0.2 eV too low on average and up to 0.7 (37 faces of 16 crystals), and five elements' mean surface energies within 21% of measurement; compounds' are untested."}, "notes": ["The surface stress is rough: in our test on one face of a metal, it went from 0.8 to 1.9 N/m with the mesh and the thickness.", "The cut breaks 5.6 In–O (2.27 Å) and 5.6 Nb–O (2.22 Å) bonds per nm², for the two new faces together.", "The slab is bare and stoichiometric. A learned potential (PET-OMat) chose its cut and starting positions, from which r²SCAN relaxed it. A reconstruction may have been missed, and no other thickness was tried."], "structure": {"cell": {"a": 10.023, "b": 3.811, "c": 7.116, "beta": 116.42}, "sites": [["In", "2a", 0, 0, 0], ["Nb", "4i", 0.179, 0, 0.6278], ["O", "4i", 0.0182, 0, 0.6926], ["O", "4i", 0.2962, 0, 0.4269], ["O", "4i", 0.3436, 0, 0.8873]], "relaxed_in": "r²SCAN", "starting_structure": "a calculated one from the Alexandria database", "slab": {"atoms": 27, "thickness_A": 10.2, "surface_cell": {"a": 3.81, "b": 9.36, "gamma": 90.0}}}, "values": {"surface_energy_J_per_m2": 0.41, "work_function_eV": 4.84, "tensile_surface_stress_averaged_over_directions_N_per_m": 0.9, "outer_atoms_move_out_from_slab_middle_A": {"O": -0.18}}, "ground_state": {"method": "r²SCAN", "program": "dft", "energy_above_hull_meV_per_atom": 109, "magnetic_order": "none"}, "run_times": {"this_property": ["The learned potential PET-OMat, first guess at the structure, which DFT may not use (9 atoms): 11 s on 4 vCPUs (Intel Xeon).", "The learned potential PET-OMat, screening and relaxations of candidate slabs, 4 runs (at most 112 atoms): from 82 s (1 face) to 5.2 min (13 faces) on 16 vCPUs (AMD EPYC), summing to 10 min.", "r²SCAN relaxation in a fixed cell, 3 runs (cell with vacuum): from 54 s (27 atoms, 40 k-points, 9 steps) to 88 s (45 atoms, 30 k-points, 10 steps) on 16 vCPUs, summing to 3.7 min.", "r²SCAN single point, 6 runs: from 29 s (9 atoms, 1,980 k-points) to 90 s (45 atoms, 60 k-points, cell with vacuum) on 16 vCPUs, summing to 5.0 min.", "r²SCAN single point with band energies (36 atoms, 90 k-points, bands at 24 k-points, cell with vacuum): 98 s on 16 vCPUs (Intel Xeon).", "Together these used 5.5 vCPU-hours.", "These runs were for 3 cuts of its faces together."]}}